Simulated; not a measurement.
{"fragment": "CH2CHCHCH", "formula": "C4H5", "face": "Ru(0001)", "about": "Part of a network of reactions for the thermal atomic layer deposition of Ru on itself. The slab was cut from the crystal at rev-vdW-DF2's lattice (a = 2.711, c = 4.276 Å), and is 6.4 Å thick, with its lowest 50% of atoms held. In rev-vdW-DF2's tests of this slab with Cl, CO and an adatom, a finer k-mesh than the energies' moved an energy of adsorption by up to 0.01 eV (0.5%), a wider cell (where the site was the same) by 0.01 eV (0.6%), and more held layers by 0.07 eV (3.3%), where the percentages are of those energies' mean size.", "method": "Plane-wave PAW DFT. rev-vdW-DF2 made the structures and vibrations, from starts that learned potentials proposed, and r²SCAN+rVV10, optB88-vdW and RPBE are single points on those structures. optB88-vdW is close kin to rev-vdW-DF2, so their agreement shows little, and RPBE has no dispersion, so it binds large fragments too weakly. A star marks what is adsorbed. Each fragment is alone in its cell on a clean face, where a film that grows is crowded and rough. Energies are electronic, with no zero-point energy unless they say so. The slab is Ru64, with its lowest 32 atoms held, in a cell of 1.02 nm² by 22.5 Å, with a dipole correction. Its k-mesh is 2×2 shifted for structures and 3×3 shifted for energies, which are extrapolated from a Gaussian smearing of 0.2 eV. Each energy had a search for lower electronic states. rev-vdW-DF2's also tested for a magnet, and the other methods have spin only where it found one. Free molecules and solids were relaxed in rev-vdW-DF2 too, in cells and meshes of their own, and each method has one cutoff for them and the slab. Atoms count as bonded within 1.22 times the sum of their covalent radii plus 0.1 Å, and hollows of different stacking aren't told apart. Wavenumbers are with the slab held still, so by the reduced mass the stretch of a bond to one of its atoms is too low, by up to about half where that atom is much the lighter.", "search": "The learned potential PET-MAD relaxed 112 starts, which were made by docking it at random sites. It then tried 64 changes to the lowest. Another learned potential relaxed 144 more starts. DFT relaxed 5 of the proposed structures.", "known_errors": ["Against 9 binding energies of H, O and small molecules on Ru, Rh and Ir, derived from measurements, the mean absolute error was 0.33 eV (29% of the mean size) in rev-vdW-DF2, 0.49 (43%) in r²SCAN+rVV10, 0.33 (29%) in optB88-vdW and 0.29 (25%) in RPBE. In rev-vdW-DF2, all of them were too strong. RPBE's error is mostly that of NH₃ and two alkanes, which it binds too weakly or not at all. In rev-vdW-DF2, 7 differences between them of over 0.2 eV (0.61 on average) were 25% off, and 100% had the right sign. So rev-vdW-DF2 missed our pass mark (0.2 eV and 25%, with differences under 50% off and 85% right in sign). Trends between faces are barely tested. No measured case had a halogen, a precursor or a large ligand, or was on Mo or a compound.", "A random 75 early fragments were searched again, about three times as hard and from another seed. In rev-vdW-DF2 that found a state over 0.1 eV lower (3% of a mean formation energy) in 6 of them, by at most 0.8 eV. The larger ones among them had had about 50 to 65 starts on PET-MAD, where later ones have 112."], "formation_energy_eV": {"reaction": "4 CH4(g) → CH2CHCHCH* + 5.5 H2(g)", "rev-vdW-DF2": 2.58, "r²SCAN+rVV10": 2.83, "optB88-vdW": 2.72, "RPBE": 4.25, "range": "1.67 eV, 54% of their mean size (0.25 eV without RPBE)", "signs": "agree"}, "in_rev-vdW-DF2": {"bonded": "C to 3 Ru; H to 1 Ru; C to 1 Ru (×3)", "bonds_to_the_slab_Å": {"C1–Ru(s)": [2.04, 2.19, 2.25], "H2–Ru(s)": [2.01], "C3–Ru(s)": [2.19], "C5–Ru(s)": [2.33], "C7–Ru(s)": [2.2]}, "own_bonds_Å": {"C1–H2": 1.16, "C1–C3": 1.44, "C3–H4": 1.1, "C3–C5": 1.46, "C5–H6": 1.1, "C5–C7": 1.42, "C7–H8": 1.09, "C7–H9": 1.09}, "bader_charge_e": -0.56, "bader_charges_e": {"C1": -0.41, "H2": 0.01, "C3": -0.09, "H4": 0.05, "C5": -0.09, "H6": 0.04, "C7": -0.14, "H8": 0.04, "H9": 0.04}, "work_function_eV": {"clean": 5.3, "with_it": 4.63}, "d_band_centre_of_the_bonded_atoms_when_clean_eV": -1.46, "largest_move_of_a_slab_atom_Å": 0.11, "wavenumbers_cm-1": "83 135 235 290 342 381 456 490 614 705 726 800 846 882 921 1038 1094 1172 1203 1338 1360 1419 2407 2989 2995 3014 3078", "poses_and_their_eV_above_it_on_the_structures_mesh": [["C to 3 Ru; H to 1 Ru; C to 1 Ru (×3)", 0.0], ["C to 3 Ru; C to 1 Ru (×2); C to 2 Ru; H to 1 Ru", 0.02], ["C to 3 Ru; C to 1 Ru (×3)", 0.03], ["C to 3 Ru; H to 1 Ru (×2); C to 1 Ru (×2); C to 2 Ru", 0.04], ["C to 3 Ru (×2); C to 1 Ru (×2); H to 1 Ru", 0.04]], "structure_Å": "C1 0.00 0.00 1.48; H2 -0.93 -0.52 1.93; C3 1.21 -0.40 2.14; H4 1.21 -1.26 2.81; C5 2.39 0.46 2.20; H6 3.31 -0.04 2.54; C7 2.39 1.89 2.23; H8 3.28 2.38 2.64; H9 1.45 2.40 2.44; Ru(s) -1.44 -0.96 0.04; Ru(s) 1.31 -0.97 0.03; Ru(s) -0.09 1.45 0.04; Ru(s) 2.67 1.44 0.10"}, "run_times": ["a search for a fragment's poses with the learned potential PET-MAD (73 atoms): 453 s on 16 vCPUs (AMD EPYC).", "relaxations with a learned potential, and not DFT (73 atoms): 10 s on one shared H100.", "rev-vdW-DF2 relaxation of a slab, 6 runs (64 to 73 atoms): 29 to 139 s each on 16 vCPUs (AMD EPYC).", "rev-vdW-DF2 single point on a slab, with a search for lower electronic states, 4 runs (64 to 73 atoms): 16 to 401 s each on 16 vCPUs (AMD EPYC).", "r²SCAN+rVV10 single point on a slab, with a search for lower electronic states, 2 runs (64 to 73 atoms): 130 to 184 s each on 16 vCPUs (AMD EPYC).", "optB88-vdW single point on a slab, with a search for lower electronic states, 2 runs (64 to 73 atoms): 32 to 58 s each on 16 vCPUs (AMD EPYC).", "RPBE single point on a slab, with a search for lower electronic states, 2 runs (64 to 73 atoms): 24 to 60 s each on 16 vCPUs (AMD EPYC).", "rev-vdW-DF2 force constants of an adsorbate by finite differences in the DFT code, 2 runs (73 atoms): 408 to 714 s each on 16 vCPUs (AMD EPYC, Intel Xeon)."]}